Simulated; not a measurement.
{"formula": "Ba5Ga3Al2Sn", "space_group": "P-6m2", "property": "optical response and colour of a metal", "method": {"name": "r²SCAN", "program": "dft", "known_error": "In our tests on 21 metals, its reflectance near 633 nm missed the measured one by 4 percentage points in the median, but by 19 to 28 in copper, TiN and AuAl₂, and in an earlier test by 38 in VN."}, "notes": ["The spectrum is that of independent particles, without local fields or spin–orbit coupling. The free electrons' damping isn't calculated, but taken as 0.1 eV. The transitions between bands are smeared by 0.1 eV, and their lifetimes, which would smooth peaks and dips, are left out.", "A reflectance is a flat surface's at normal incidence, and the colour is that of its mirror reflection in daylight. They and ε are means over polarisations. The film is free-standing and has that mean ε, and the sunlight is AM1.5G. The sphere is far smaller than the wavelength, and a value for a range is a mean over photon energy. The dip is the lowest clear local minimum from 390 to 750 nm, and its place is only rough.", "The lowest plasmon is taken as the first energy at which ε₁ rises through zero with an ε₂ under 2, or under 5 if that zero is sharp. The strongest peak of energy loss can lie far higher. Over 8 eV ε₁ often grazes zero, so the plasmon can be many eV wide, and another zero could have counted. Its energy hasn't been tested against measurement."], "structure": {"cell": {"a": 6.233, "c": 10.673}, "sites": [["Ba", "1a", 0, 0, 0], ["Ba", "2h", "1/3", "2/3", 0.3333], ["Ba", "2i", "2/3", "1/3", 0.2049], ["Ga", "3k", 0.8035, 0.1965, 0.5], ["Al", "2g", 0, 0, 0.3554], ["Sn", "1c", "1/3", "2/3", 0]], "relaxed_in": "r²SCAN", "starting_structure": "a calculated one from the Open Quantum Materials Database"}, "values": {"unscreened_plasma_energy_of_free_electrons_eV": 1.85, "least_unscreened_plasma_energy_over_polarisations_eV": 1.48, "polarisation_of_plasmon_and_onset": "along c", "lowest_plasmon_eV": 10.31, "interband_onset_eV": null, "reflectance_percent": {"450 nm": 48, "550 nm": 50, "633 nm": 51, "650 nm": 51}, "permittivity_at_633_nm": {"ε1": 2.7, "ε2": 20}, "dip_in_reflectance": {"wavelength_nm": 490, "reflectance_percent": 46}, "interband_ε2": {"0.5 eV": 12, "0.75 eV": 14, "1 eV": 19, "1.25 eV": 26, "1.5 eV": 25, "2 eV": 19, "3 eV": 16, "5 eV": 4.0}, "colour_CIELAB": {"L*": 76, "a*": 1, "b*": 2, "C*": 2}, "sunlight_absorbed_by_an_opaque_piece_percent": 49, "daylight_through_a_10_nm_film_percent": 26, "width_of_hyperbolic_range_eV": 0.0, "absorption_of_a_small_sphere_in_water_um2_per_um3": {"400 to 700 nm": 14, "700 to 1350 nm": 4.3}, "mean_interband_ε2_from_800_to_2500_nm": 20}, "ground_state": {"method": "r²SCAN", "program": "dft", "energy_above_hull_meV_per_atom": 27, "magnetic_order": "none"}, "notes_on_the_results": {"notes": ["The free electrons' plasma energy is 1.85 eV (1.5 across c and 2.4 along c). The plasmon is given for light polarised along c, where the crystal conducts best. That polarisation's ε₁ first rises through zero at 0.52 eV, but with an ε₂ of 12 that is too damped to count as a plasmon. The lowest zero that is sharp, or has little loss, is the plasmon at 10.31 eV.", "Up to 8 eV, the mean ε₂ of the transitions between bands has a local peak of 26 at 1.4 eV. For light polarised along c, the ε₂ of the transitions between bands is already over 1 at 0.3 eV, the lowest energy that is looked at, so no onset is given. A clear window, in which it stays under 1 just above the plasmon, is looked for only where the plasmon lies under 5 eV.", "At 633 nm, depending on the polarisation, it reflects 54% across c and 46% along c, a contrast of 8 points.", "The absorption of a small sphere of it in water has no strong, clear peak between 0.5 and 5 eV, but rises to 132 μm² per μm³ by 5 eV. The sphere's plasmon needs ε₁ near −3.5 and a small ε₂.", "From 2.22 eV to 3.19 eV, ε₁ is negative for one polarisation and positive for another, and that is the widest of several such stretches. But to count as hyperbolic it has to be larger in size than ε₂ in both, and no such range is 0.05 eV wide. Within that stretch it comes nearest at 3.00 eV, where ε is −2.5 + 15i across c and 3.1 + 18i along c."]}, "run_times": {"this_property": ["r²SCAN single point with independent-particle optics (11 atoms, 196 k-points, 176 bands, k·p interpolation between the k-points): 2.1 min on 4 vCPUs (AMD EPYC)."]}}